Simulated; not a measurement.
{"formula": "BeSe", "space_group": "P6_3mc", "property": "effective masses", "method": {"name": "r²SCAN without spin–orbit coupling or phonons, as the bare bands' conductivity masses, averaged over each edge's carriers at 300 K", "program": "The DFT code and BoltzTraP2 26.3.1", "known_error": "In our tests against HSE06 with spin–orbit coupling, r²SCAN's mean masses were 8% off for the electrons of 12 semiconductors and 13% off for the holes of nine, which were mostly too light."}, "notes": ["A carrier's mass is the harmonic mean over directions.", "The distance to the next band is the least at one k-point, among the states within 0.1 eV of the edge.", "Spin–orbit coupling splits a degenerate valence top, and can make the holes' density-of-states mass lighter.", "The remaining notes are on the crystal's structure and ground state.", "The gap in r²SCAN is typically 20 to 30% too narrow, by our tests."], "structure": {"cell": {"a": 3.64, "c": 6.004}, "sites": [["Be", "2b", "1/3", "2/3", 0], ["Se", "2b", "1/3", "2/3", 0.3738]], "relaxed_in": "r²SCAN", "starting_structure": "a calculated one from the Alexandria database"}, "values": {"electron_mass_mₑ": 0.4, "electron_masses_by_direction_mₑ": {"in the ab plane": 0.48, "along c": 0.29}, "electron_density_of_states_mass_mₑ": 0.69, "effective_density_of_conduction_states_at_300_K_per_cm3": 1.5e+19, "conduction_bottom_at": "K", "distance_to_the_next_conduction_band_eV": 3.83, "hole_mass_mₑ": 0.81, "hole_masses_by_direction_mₑ": {"in the ab plane": 0.7, "along c": 1.2}, "hole_density_of_states_mass_mₑ": 1.3, "effective_density_of_valence_states_at_300_K_per_cm3": 3.8e+19, "valence_top_at": "Γ", "distance_to_the_next_valence_band_eV": 0.0}, "ground_state": {"method": "r²SCAN", "program": "dft", "energy_above_hull_meV_per_atom": 7, "magnetic_order": "none"}, "notes_on_the_results": {"notes": ["Two bands meet at the valence top.", "The remaining notes are on the crystal's structure and ground state.", "The crystal lies 7 meV per atom above another structure of this formula, one from the Materials Project in space group F-43m."]}, "run_times": {"this_property": ["r²SCAN single point with band energies, 6 runs (4 atoms, 196 k-points): from 3 s (bands at 64 k-points) to 11 s (bands at 320 k-points) on 4 vCPUs, summing to 34 s.", "BoltzTraP2, band interpolation and Boltzmann transport (4 atoms, 5 bands, 617 irreducible k-points): 60 s on 4 vCPUs (Intel Xeon).", "Together these used 6.3 vCPU-minutes."]}}